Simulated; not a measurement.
{"formula": "Li4FeW2SbO12", "space_group": "P1", "property": "refractive index and optical absorption", "method": {"name": "r²SCAN+U by independent particles, moved to HSE06's gap, without excitons, local fields, phonons or spin–orbit coupling", "program": "dft", "known_error": "We have no test on magnets, and in our tests on 54 other crystals with direct gaps over 1.2 eV, it missed the refractive index measured below the gap by 3% on average."}, "notes": ["In a magnet one shift for all transitions is crude, and those within an ion's own shell, which colour many such crystals, are missing. If p, d or f levels of W and Sb form a band edge, spin–orbit coupling mixes them, which can brighten a weak or forbidden transition, though not one that parity forbids.", "The onsets share the error of HSE06's gap. In our tests on 44 magnetic insulators of 3d metals, HSE06 missed the measured gap, mostly an edge of absorption, by 0.7 eV on average, and was usually too wide.", "The remaining notes are on the crystal's structure and ground state.", "In our tests on oxides, the gap in r²SCAN with a U missed measured ones by 0.5 eV on average, and was about as often too wide as too narrow.", "r²SCAN+U can choose the wrong magnetic order, or give one to a crystal that really has none."], "values": {"refractive_index_at_long_wavelengths": 2.2, "electronic_permittivity": 4.83, "refractive_index_at_589_nm": 2.29, "refractive_index_at_589_nm_by_polarisation": {"at 40° from c": 2.27, "at 30° from a": 2.28, "at 29° from b": 2.32}, "birefringence_at_long_wavelengths": 0.041, "birefringence_at_589_nm": 0.051, "abbe_number": 17, "onset_of_direct_absorption_at_1_per_μm_eV": 3.66, "onset_above_band_gap_eV": 0.33, "onset_of_direct_absorption_at_10_per_μm_eV": 4.14, "direct_absorption_at_589_nm_per_μm": 0, "efficiency_of_an_ideal_solar_cell_0.5_μm_thick_by_direct_absorption_percent": 0.8}, "structure": {"cell": {"a": 5.079, "b": 5.379, "c": 7.397, "alpha": 85.66, "beta": 89.96, "gamma": 89.91}, "sites": [["Li", "1a", 0, 0, 0], ["Li", "1a", 0.0065, 0.0018, 0.5267], ["Li", "1a", 0.5014, 0.3546, 0.9398], ["Li", "1a", 0.508, 0.4728, 0.5271], ["Fe", "1a", 0.0034, 0.4243, 0.728], ["W", "1a", 0.0099, 0.4199, 0.2268], ["W", "1a", 0.5009, 0.9072, 0.7297], ["Sb", "1a", 0.5077, 0.9124, 0.2308], ["O", "1a", 0.1247, 0.3923, 0.9845], ["O", "1a", 0.1883, 0.0954, 0.2888], ["O", "1a", 0.2029, 0.7246, 0.6578], ["O", "1a", 0.3152, 0.2051, 0.6652], ["O", "1a", 0.3195, 0.5902, 0.2898], ["O", "1a", 0.3771, 0.911, 0.9769], ["O", "1a", 0.6394, 0.8947, 0.4777], ["O", "1a", 0.674, 0.5943, 0.7771], ["O", "1a", 0.7061, 0.2131, 0.1497], ["O", "1a", 0.805, 0.087, 0.7789], ["O", "1a", 0.8224, 0.7159, 0.1572], ["O", "1a", 0.8798, 0.3923, 0.4606]], "relaxed_in": "r²SCAN+U (U = 2.5 eV on Fe and 3 eV on W)", "starting_structure": "a calculated one from the Alexandria database"}, "ground_state": {"method": "r²SCAN+U", "program": "dft", "energy_above_hull_meV_per_atom": 42, "magnetic_order": "antiferromagnetic"}, "notes_on_the_results": {"notes": ["Every transition is moved up by 0.86 eV, which makes the least direct gap 3.43 eV, as in HSE06. The band gap in HSE06 is 3.34 eV, and without phonons nothing is absorbed between the two. The calculated cell, of 40 atoms, is nearly 4 copies of a smaller one, whose bands it folds together, so the least direct gap here may be an indirect gap of that smaller cell.", "The transition across r²SCAN+U's least direct gap is forbidden or nearly so: its Kane energy 2|p|²/m is under 0.01 eV. The first transition at that point whose mean Kane energy is 1 eV or more lies 1.63 eV higher.", "The polarisations' onsets lie close together: their spread, from where one reaches 1 per μm to where all do, is 0.05 eV.", "Up to 10 eV, the mean ε₂, smoothed by 0.1 eV, has a peak of 7.6 at 5.7 eV."]}, "run_times": {"this_property": ["HSE06 single point (40 atoms, 16 k-points, spin-polarised): 43 s on 16 vCPUs (AMD EPYC).", "r²SCAN+U single point with independent-particle optics (40 atoms, 96 k-points, 48-point k-mesh for the optics, 271 bands, k·p interpolation between the k-points, spin-polarised): 5.0 min on 16 vCPUs (Intel Xeon).", "r²SCAN+U single point with independent-particle optics (40 atoms, 96 k-points, 1 k-point for the optics, 87 empty bands, spin-polarised): 5.9 min on 16 vCPUs (Intel Xeon).", "Together these used 3.1 vCPU-hours."]}}